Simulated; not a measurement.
{"formula": "(H3O)2ZrF6", "space_group": "C2/c", "property": "electronic permittivity and Born charges", "method": {"name": "HSE06 perturbation theory, with the ions held, on the structure from r²SCAN+rVV10", "program": "dft", "known_error": "In our tests of HSE06 on 19 crystals without moments, the electronic permittivity was typically 2% from the measured one, and at worst 35% too low, but no tested crystal was molecular or hydrogen-bonded."}, "notes": ["The indices and the reflectance, at normal incidence, hold well below the gap and above the vibrations, and the polarisability is by Clausius and Mossotti's relation. A single permittivity is a mean over directions, and the single index and the reflectance follow from the mean electronic permittivity. The principal indices are listed lowest first, and the birefringence is their spread.", "Tensors have x along a and y in the plane of a and b, and a Born tensor is that of the atom at its site's listed position, with a row for each direction of the field. An element's sites are numbered in the structure's order.", "The structure's stability wasn't tested in HSE06.", "The remaining notes are on the crystal's structure and ground state.", "The gap in r²SCAN+rVV10 is typically 20 to 30% too narrow, by our tests."], "structure": {"cell": {"a": 6.892, "b": 12.484, "c": 6.662, "beta": 109.51}, "sites": [["Zr", "4e", 0, 0.0498, 0.25], ["O", "8f", 0.0688, 0.3227, 0.0011], ["H", "8f", 0.0846, 0.3184, 0.573], ["H", "8f", 0.1164, 0.2693, 0.1207], ["H", "8f", 0.1147, 0.3979, 0.0547], ["F", "8f", 0.0078, 0.0916, 0.5563], ["F", "8f", 0.1883, 0.1906, 0.3042], ["F", "8f", 0.2018, 0.5009, 0.1401]], "relaxed_in": "r²SCAN+rVV10", "starting_structure": "a calculated one from the Materials Project"}, "values": {"electronic_permittivity": 2.18, "refractive_index": 1.48, "principal_refractive_indices": [1.449, 1.48, 1.5], "birefringence": 0.051, "reflectance_below_the_gap": 0.037, "electronic_polarisability_Å3_per_formula_unit": 9.1, "electronic_permittivity_tensor": [[2.16, 0, 0.07], [0, 2.19, 0], [0.07, 0, 2.18]], "born_charges_e": [{"site": "Zr", "mean": 4.54, "tensor": [[4.55, 0, -0.16], [0, 4.16, 0], [-0.14, 0, 4.92]]}, {"site": "O", "mean": -1.04, "tensor": [[-0.97, -0.26, -0.33], [-0.09, -1.23, 0.16], [-0.33, 0.04, -0.93]]}, {"site": "H1", "mean": 0.78, "tensor": [[1.25, -0.02, 0.55], [0.06, 0.35, 0.05], [0.58, -0.02, 0.75]]}, {"site": "H2", "mean": 0.76, "tensor": [[0.36, -0.06, -0.01], [-0.08, 1.02, -0.67], [0.02, -0.52, 0.89]]}, {"site": "H3", "mean": 0.83, "tensor": [[0.6, 0.59, 0.21], [0.36, 1.39, 0.4], [0.12, 0.42, 0.5]]}, {"site": "F1", "mean": -1.15, "tensor": [[-0.73, -0.09, 0.41], [-0.08, -0.98, 0.22], [0.41, 0.27, -1.75]]}, {"site": "F2", "mean": -1.26, "tensor": [[-1.27, -0.34, -0.33], [-0.36, -1.45, 0.17], [-0.33, 0.14, -1.04]]}, {"site": "F3", "mean": -1.18, "tensor": [[-1.51, -0.51, -0.42], [-0.46, -1.17, -0.31], [-0.4, -0.31, -0.87]]}]}, "ground_state": {"method": "r²SCAN+rVV10", "program": "dft", "energy_above_hull_meV_per_atom": 0, "magnetic_order": "none"}, "run_times": {"this_property": ["HSE06 single point (30 atoms, 12 k-points): 14 s on 16 vCPUs (AMD EPYC).", "HSE06 DFPT permittivity and Born charges with their ground state (30 atoms, 12 k-points, further k-points of its own for the field's response): 60 s on 16 vCPUs (AMD EPYC).", "Together these used 20 vCPU-minutes."]}}